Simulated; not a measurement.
{"formula": "Cs4KH3F2", "space_group": "Immm", "property": "refractive index and optical absorption", "method": {"name": "r²SCAN+rVV10 by independent particles, moved to HSE06's gap, without excitons, local fields, phonons or spin–orbit coupling", "program": "dft", "known_error": "In our tests on 54 crystals with direct gaps over 1.2 eV, it missed the refractive index measured below the gap by 3% on average, while Abbe numbers were about a quarter too high, and absorption near the edge was often only half the measured."}, "notes": ["The onsets share the error of HSE06's gap. In our tests on 150 semiconductors to which it gave 1 to 4 eV, HSE06 missed the measured gap by 0.3 eV on average, and was up to about 1 eV too narrow in ionic ones.", "Coordinates of k are in the reciprocal axes of the conventional cell.", "The remaining notes are on the crystal's structure and ground state.", "The gap in r²SCAN+rVV10 is typically 20 to 30% too narrow, by our tests."], "values": {"refractive_index_at_long_wavelengths": 1.65, "electronic_permittivity": 2.71, "refractive_index_at_589_nm": 1.68, "refractive_index_at_589_nm_by_polarisation": {"along a": 1.68, "along b": 1.68, "along c": 1.69}, "birefringence_at_long_wavelengths": 0.007, "birefringence_at_589_nm": 0.007, "abbe_number": 23, "onset_of_direct_absorption_at_1_per_μm_eV": 3.91, "onset_above_band_gap_eV": 0.08, "onset_of_direct_absorption_at_10_per_μm_eV": 4.42, "direct_absorption_at_589_nm_per_μm": 0, "efficiency_of_an_ideal_solar_cell_0.5_μm_thick_by_direct_absorption_percent": 0.1}, "structure": {"cell": {"a": 4.181, "b": 5.964, "c": 21.352}, "sites": [["Cs", "4i", 0, 0, 0.1869], ["Cs", "4i", 0, 0, 0.4007], ["K", "2a", 0, 0, 0], ["H", "2d", 0.5, 0, 0.5], ["H", "4j", 0.5, 0, 0.2935], ["F", "4j", 0.5, 0, 0.0838]], "relaxed_in": "r²SCAN+rVV10", "starting_structure": "a calculated one, made by putting other elements into a structure from the Materials Project or the Crystallography Open Database and relaxing it with the learned potential PET-OMat"}, "ground_state": {"method": "r²SCAN+rVV10", "program": "dft", "energy_above_hull_meV_per_atom": 31, "magnetic_order": "none"}, "notes_on_the_results": {"notes": ["Every transition is moved up by 0.71 eV, which makes the least direct gap 3.90 eV, as in HSE06. The band gap in HSE06 is 3.83 eV, and without phonons nothing is absorbed between the two.", "The transition across r²SCAN+rVV10's least direct gap, at the zone-boundary point k = (0.5, 0.5, 0), is weak: its Kane energy 2|p|²/m is 0.97 eV, as a mean over polarisations (2.0 along a, 0.95 along b and 0.00 along c). The first transition at that point whose mean Kane energy is 1 eV or more lies 2.64 eV higher.", "The polarisations' onsets lie close together: their spread, from where one reaches 1 per μm to where all do, is 0.04 eV.", "Up to 11 eV, the mean ε₂, smoothed by 0.1 eV, has peaks of 1.2 at 4.9 eV, 1.6 at 5.5 eV, 1.9 at 6.6 eV and 2.0 at 7.8 eV."]}, "run_times": {"this_property": ["HSE06 single point with band energies (10 atoms, 25 k-points, bands at 6 k-points): 21 s on 16 vCPUs (Intel Xeon).", "r²SCAN+rVV10 single point with independent-particle optics (10 atoms, 64 k-points, 80 bands, k·p interpolation between the k-points): 76 s on 4 vCPUs (Intel Xeon).", "r²SCAN+rVV10 single point with independent-particle optics (10 atoms, 64 k-points, 1 k-point for the optics, 22 empty bands): 51 s on 4 vCPUs (Intel Xeon).", "Together these used 14 vCPU-minutes."]}}